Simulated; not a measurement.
{"formula": "Na3Bi", "space_group": "P6_3/mmc", "property": "surface energy and band edges", "of": {"face": "(1 0 -1 1)", "termination": "Na, with 2 Na at 0.70 Å beneath it as cut"}, "method": {"name": "r²SCAN+rVV10 on a slab, with HSE06 for the band edges that are marked so", "program": "dft", "known_error": "In our tests on ten faces, ionisation energies were on average 0.4 eV off in HSE06 and 0.8 in r²SCAN, and up to 1.1 and 1.7 too low (MgO), and seven faces' affinities 0.3 and 0.4 eV off on average, and up to 0.9 and 1.2; the surface energy is untested."}, "notes": ["The band edges are the crystal's own, and leave out the face's states in the gap.", "The cut breaks 13.9 Na–Bi (3.12 to 3.50 Å) bonds per nm², besides 19.1 Na–Na (3.20 to 3.50 Å) contacts, for the two new faces together.", "The slab is bare and stoichiometric. A learned potential (PET-OMat) chose its cut and starting positions, from which r²SCAN+rVV10 relaxed it, with its middle held. A reconstruction may have been missed.", "The remaining notes are on the crystal's structure and ground state.", "Without spin–orbit coupling, the gap in r²SCAN+rVV10 of a compound of Pb, Bi or Po can be far wider than the real one, as it is in PbTe and Bi₂Te₃.", "With spin–orbit coupling a gap in r²SCAN+rVV10 is usually too narrow, so it needn't be nearer the real one than the gap without."], "caution": "Some of these results are doubtful; see the notes after them.", "structure": {"cell": {"a": 5.397, "c": 9.601}, "sites": [["Na", "2b", 0, 0, 0.25], ["Na", "4f", "1/3", "2/3", 0.5832], ["Bi", "2c", "1/3", "2/3", 0.25]], "relaxed_in": "r²SCAN+rVV10", "starting_structure": "a measured one from the Crystallography Open Database", "slab": {"atoms": 40, "thickness_A": 21.0, "surface_cell": {"a": 5.4, "b": 11.01, "gamma": 75.8}}}, "values": {"surface_energy_J_per_m2": 0.42, "ionisation_energy_eV": 2.91, "electron_affinity_eV": 2.63, "ionisation_energy_hse06_eV": 2.96, "electron_affinity_hse06_eV": 2.7, "gap_at_face_eV": 0.15, "filled_surface_states_above_valence_top_eV": 0.13, "tensile_surface_stress_averaged_over_directions_N_per_m": 0.2, "outer_atoms_move_out_from_slab_middle_A": {"Na": -0.42}}, "ground_state": {"method": "r²SCAN+rVV10", "program": "dft", "energy_above_hull_meV_per_atom": 0, "magnetic_order": "none"}, "notes_on_the_results": {"notes": ["The values leave out spin–orbit coupling, which takes the crystal's gap from 0.28 to 0.00 eV, and can move both band edges. If it inverts the bands, the real face may have states that cross the gap."]}, "run_times": {"this_property": ["The learned potential PET-OMat, first guess at the structure, which DFT may not use (8 atoms): 11 s on 4 vCPUs (AMD EPYC).", "The learned potential PET-OMat, screening and relaxations of candidate slabs, 3 runs (at most 128 atoms): from 40 s (1 face) to 6.2 min (13 faces) on 16 vCPUs, summing to 8.1 min.", "r²SCAN+rVV10 relaxation in a fixed cell, 6 runs (cell with vacuum): from 9 s (16 atoms, 25 k-points, 4 steps) to 37 s (40 atoms, 10 k-points, 5 steps) on 16 vCPUs (AMD EPYC), summing to 2.1 min.", "r²SCAN+rVV10 single point, 6 runs: from 5 s (8 atoms, 144 k-points) to 26 s (24 atoms, 6 k-points, cell with vacuum) on 4 vCPUs (AMD EPYC), summing to 66 s.", "r²SCAN+rVV10 single point, 6 runs (cell with vacuum): from 10 s (24 atoms, 36 k-points) to 31 s (40 atoms, 18 k-points) on 16 vCPUs (AMD EPYC), summing to 1.8 min.", "r²SCAN+rVV10 single point with band energies, 3 runs (cell with vacuum): from 12 s (24 atoms, 36 k-points, bands at 12 k-points) to 53 s (40 atoms, 18 k-points, bands at 22 k-points) on 16 vCPUs (AMD EPYC), summing to 1.9 min.", "r²SCAN+rVV10 single point with band energies, 2 runs (8 atoms, bands at 1 k-point): 4 s (81 k-points) and 5 s (75 k-points) on 4 vCPUs (AMD EPYC).", "HSE06 single point with band energies (8 atoms, 75 k-points, bands at 1 k-point): 14 s on 16 vCPUs (AMD EPYC).", "HSE06 single point with band energies, 2 runs (8 atoms, 75 k-points, bands at 3 k-points): 17 to 18 s each on 16 vCPUs (AMD EPYC).", "HSE06 single point, 3 runs (cell with vacuum): from 17 s (16 atoms, 9 k-points) to 59 s (24 atoms, 6 k-points) on 16 vCPUs (AMD EPYC), summing to 2.0 min.", "Together these used 4.5 vCPU-hours.", "These runs were for 3 cuts of its faces together."]}}